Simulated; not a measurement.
{"formula": "BaSr2SnSe4", "space_group": "Imma", "property": "Mössbauer parameters", "of": {"nucleus": "119Sn"}, "method": {"name": "r²SCAN+rVV10", "program": "dft", "known_error": "In our tests its isomer shifts missed 27 measured ones by 0.12 mm/s on average, and its splittings were typically a quarter off, and too large for tin(II)."}, "notes": ["The parameters are for atoms at rest. Velocities are for the γ ray of 23.87 keV. The splitting has the sign of eQVzz, for the excited level's tabulated quadrupole moment Q of −132 mb (Stone, IAEA, INDC(NDS)-0833, 2021).", "The isomer shift is against CaSnO₃ or SnO₂, from the density at the nucleus by a straight line that is fitted to the measured shifts of 27 sites. How well it ranks similar crystals hasn't been tested.", "Spin–orbit coupling is left out, which can move the gradients at and beside Sn. In our tests it moved some heavy elements' by next to nothing, and Bi's in Bi₂Se₃ by over half.", "The remaining notes are on the crystal's structure and ground state.", "The gap in r²SCAN+rVV10 is typically 20 to 30% too narrow, by our tests."], "structure": {"cell": {"a": 8.906, "b": 8.899, "c": 12.582}, "sites": [["Ba", "4a", 0, 0, 0], ["Sr", "4b", 0, 0, 0.5], ["Sr", "4c", 0.25, 0.25, 0.25], ["Sn", "4d", 0.25, 0.25, 0.75], ["Se", "8h", 0, 0.0034, 0.7452], ["Se", "8i", 0.2402, 0.25, 0.5017]], "relaxed_in": "r²SCAN+rVV10", "starting_structure": "a calculated one from the Alexandria database"}, "values": {"sites": {"Sn": {"isomer_shift_mm_per_s": 3.98, "quadrupole_splitting_mm_per_s": 0.04, "Vzz_1e21_V_per_m2": -0.44, "asymmetry": 0.57, "Vzz_axis": "at 27° to its shortest bond (to Se)"}}}, "ground_state": {"method": "r²SCAN+rVV10", "program": "dft", "energy_above_hull_meV_per_atom": 69, "magnetic_order": "none"}, "notes_on_the_results": {"notes": ["By Löwdin's projections, Sn's valence shell holds 1.91 s and 1.55 p electrons, of which the p orbital along the axis of Vzz holds 0.52 electrons, and the two across it 0.51 each on average. These counts move charge from anions to cations, so they compare only between sites with like neighbours, and to about 0.03 electron. In our tests an imbalance of under 0.2 electron followed the gradient poorly. In a few test crystals an s electron was worth about +3.6 mm/s of shift, and a p electron −0.4."]}, "run_times": {"this_property": ["r²SCAN+rVV10 single point with electric field gradients (16 atoms, 72 k-points): 36 s on 4 vCPUs (AMD EPYC).", "r²SCAN+rVV10 single point (16 atoms, 72 k-points): 53 s on 4 vCPUs (AMD EPYC).", "Together these used 5.9 vCPU-minutes."]}}